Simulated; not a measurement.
{"series": "BHI2* → BHI* + I*, on the clean faces of conductors", "what_changes": "the face", "about": "These values are gathered from the members' own records, and the series may have further members that aren't given here. A pair of members is compared in the methods that have both. The methods disagree on it if two put it in opposite orders, each by more than any stated margin, and it's otherwise too close to tell if one is within that margin. Signs are counted likewise. A percentage is null where the mean size is within the margin. Agreement between methods doesn't show that they're right.", "quantities": [{"quantity": "the reaction's energy, in eV", "methods_and_checks": ["Plane-wave PAW DFT. rev-vdW-DF2 made the structures and vibrations, from starts that learned potentials proposed, and r²SCAN+rVV10, optB88-vdW and RPBE are single points on those structures. optB88-vdW is close kin to rev-vdW-DF2, so their agreement shows little, and RPBE has no dispersion, so it binds large fragments too weakly. A star marks what is adsorbed. Each fragment is alone in its cell on a clean face, where a film that grows is crowded and rough. Energies are electronic, with no zero-point energy unless they say so. Against 9 binding energies of H, O and small molecules on Ru, Rh and Ir, derived from measurements, the mean absolute error was 0.33 eV (29% of the mean size) in rev-vdW-DF2, 0.49 (43%) in r²SCAN+rVV10, 0.33 (29%) in optB88-vdW and 0.29 (25%) in RPBE. In rev-vdW-DF2, all of them were too strong. RPBE's error is mostly that of NH₃ and two alkanes, which it binds too weakly or not at all. In rev-vdW-DF2, 7 differences between them of over 0.2 eV (0.61 on average) were 25% off, and 100% had the right sign. So rev-vdW-DF2 missed our pass mark (0.2 eV and 25%, with differences under 50% off and 85% right in sign). Trends between faces are barely tested. No measured case had a halogen, a precursor or a large ligand, or was on Mo or a compound."], "members": [{"member": "Cu(111)", "rev-vdW-DF2": -1.45, "r²SCAN+rVV10": -1.83, "optB88-vdW": -1.33, "RPBE": -1.23}, {"member": "Mo(110)", "rev-vdW-DF2": -3.26, "r²SCAN+rVV10": -3.55, "optB88-vdW": -3.16, "RPBE": -3.17}, {"member": "Mo(321)", "rev-vdW-DF2": -3.2, "r²SCAN+rVV10": -3.48, "optB88-vdW": -3.02, "RPBE": -2.79}], "agreement": {"margin": 0.05, "all methods but RPBE": {"on_each_member's_sign": {"agree": 3, "disagree": 0}, "on_each_pair's_order": {"agree": 3, "disagree": 0}}, "all methods": {"on_each_member's_sign": {"agree": 3, "disagree": 0}, "on_each_pair's_order": {"agree": 3, "disagree": 0}}, "r²SCAN+rVV10 against rev-vdW-DF2": {"on_each_member's_sign": {"agree": 3, "disagree": 0}, "on_each_pair's_order": {"agree": 3, "disagree": 0}, "mean_difference": -0.317, "mean_absolute_difference_as_percent_of_the_mean_size": 12.0, "mean_absolute_difference_in_changes_between_members_as_percent_of_their_mean_size": 5.5}, "optB88-vdW against rev-vdW-DF2": {"on_each_member's_sign": {"agree": 3, "disagree": 0}, "on_each_pair's_order": {"agree": 3, "disagree": 0}, "mean_difference": 0.133, "mean_absolute_difference_as_percent_of_the_mean_size": 5.1, "mean_absolute_difference_in_changes_between_members_as_percent_of_their_mean_size": 4.4}, "RPBE against rev-vdW-DF2": {"on_each_member's_sign": {"agree": 3, "disagree": 0}, "on_each_pair's_order": {"agree": 3, "disagree": 0}, "mean_difference": 0.24, "mean_absolute_difference_as_percent_of_the_mean_size": 9.1, "mean_absolute_difference_in_changes_between_members_as_percent_of_their_mean_size": 17.7}}}, {"quantity": "the barrier, as the rise from the reactants to the highest of them, the top and the products, in eV", "methods_and_checks": ["Plane-wave PAW DFT. rev-vdW-DF2 made the structures and vibrations, from starts that learned potentials proposed, and r²SCAN+rVV10, optB88-vdW and RPBE are single points on those structures. optB88-vdW is close kin to rev-vdW-DF2, so their agreement shows little, and RPBE has no dispersion, so it binds large fragments too weakly. A star marks what is adsorbed. Each fragment is alone in its cell on a clean face, where a film that grows is crowded and rough. Energies are electronic, with no zero-point energy unless they say so. Against 15 barriers of small molecules on Ru, Rh, Ir and NiAl, derived from measurements (three are those of functionals that match molecular beams, one of them RPBE), the mean absolute error was 0.41 eV (46% of the mean size) in rev-vdW-DF2, 0.50 (55%) in r²SCAN+rVV10, 0.35 (39%) in optB88-vdW and 0.16 (18%) in RPBE. On average rev-vdW-DF2 put the 7 from the gas 0.56 eV (77%) too low, the 5 splittings on the surface 0.29 eV (31%) too low and the 3 recombinations 0.28 eV (22%) too high. In rev-vdW-DF2, 29 differences between them of over 0.2 eV (0.87 on average) were 58% off, and 86% had the right sign. So rev-vdW-DF2 missed our pass mark (0.2 eV and 25%, with differences under 50% off and 85% right in sign). RPBE met it. Trends between faces are barely tested. No measured case had a halogen, a precursor or a large ligand, or was on Mo or a silicide."]}]}